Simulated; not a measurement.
{"formula": "Sr2BiNbO6", "space_group": "P4mm", "property": "orbital make-up of the electronic states", "method": {"name": "r²SCAN, with Löwdin's projections of the states", "program": "our DFT code", "known_error": "In our tests on 61 crystals, our DFT code and VASP agreed within 0.05 eV on a centre and 1 point on a share nine times in ten, but another choice of orbitals often changes a share by 10 to 60% of itself, and typically moves a centre by 0.1 eV, or by 0.3 for an early metal's d and 0.7 for a metal's p."}, "notes": ["Our DFT code projects the states on free atoms' orbitals, made orthogonal by Löwdin's method, and our own script averages over energy, so counts and shares are approximate.", "A shell's centre is the mean energy of the middle 80% of its filled states, over all its element's atoms, and its marks are the means around their 10% and 90% points. Its count includes its share of the bonds, so a formally empty shell has one too.", "What a shell has below the lowest energy that is counted, as in the 2s bands of N, O and F, is left out, so its count can be short.", "Energies are from the valence-band top, and states are counted down to −12 eV, or −17 for Bi 6s. A shell may have gaps between its marks, so its centre is a mean and needn't be a level. Weight in a distant band can pull a mark far out, and the centre too.", "The shares of the highest filled and the lowest empty state are means over any states that are degenerate with them. Those within 0.3 eV can differ, since a flatter band nearby can outweigh that state.", "The rest of the states lies in shells that aren't named, such as most elements' outer s, or in no orbital, as between the atoms. Most metals' empty p shells aren't projected on, so their neighbours' counts and shares take in part of that weight.", "The empty d shell of Sr is projected on for the shares, and not for the counts.", "The d shell of Sr is wide enough to take in part of the neighbours' states, so its weight in the filled states can be too high.", "These states are calculated without spin–orbit coupling, which would split Bi 6p.", "The remaining notes are on the crystal's structure and ground state.", "With spin–orbit coupling a gap in r²SCAN is usually too narrow, so it needn't be nearer the real one than the gap without."], "structure": {"cell": {"a": 5.82, "c": 4.813}, "sites": [["Sr", "2c", 0.5, 0, 0], ["Bi", "1a", 0, 0, 0.4258], ["Nb", "1b", 0.5, 0.5, 0.4224], ["O", "1a", 0, 0, 0.8746], ["O", "1b", 0.5, 0.5, 0.8048], ["O", "4d", 0.2725, 0.2725, 0.3076]], "relaxed_in": "r²SCAN", "starting_structure": "a calculated one from the Alexandria database"}, "values": {"filled_shells": {"Bi 6s": {"electrons_per_atom": 1.7, "centre_eV": -8.6, "lower_mark_eV": -10.7, "upper_mark_eV": -0.9}, "Bi 6p": {"electrons_per_atom": 1.3, "centre_eV": -4.99, "lower_mark_eV": -6.0, "upper_mark_eV": -2.7}, "Nb 4d": {"electrons_per_atom": 2.6, "centre_eV": -5.19, "lower_mark_eV": -5.9, "upper_mark_eV": -3.5}, "O 2p": {"electrons_per_atom": 5.1, "centre_eV": -3.62, "lower_mark_eV": -5.7, "upper_mark_eV": -2.1}}, "shares_within_0.3_eV_of_the_valence_band_top_percent": {"O 2p": 68, "Bi 6s": 21, "Nb 4d": 4, "Bi 6p": 2, "Sr 4d": 1, "the rest": 4}, "shares_within_0.3_eV_of_the_conduction_band_bottom_percent": {"Nb 4d": 58, "O 2p": 16, "Bi 6p": 10, "Sr 4d": 5, "the rest": 11}, "shares_of_the_highest_filled_state_percent": {"O 2p": 69, "Bi 6s": 21, "Nb 4d": 3, "Bi 6p": 3, "the rest": 4}, "shares_of_the_lowest_empty_state_percent": {"Nb 4d": 43, "O 2p": 12, "Bi 6p": 11, "Sr 4d": 8, "the rest": 25}}, "ground_state": {"method": "r²SCAN", "program": "our DFT code", "energy_above_hull_meV_per_atom": 120, "magnetic_order": "none"}, "notes_on_the_results": {"notes": ["The remaining notes are on the crystal's structure and ground state.", "Another structure of this formula, one from the Materials Project in space group Pn-3, lies 42 meV per atom below the crystal.", "Without spin–orbit coupling, a wide gap in r²SCAN of an oxide of Bi is typically within about 10% of the measured edge of absorption."]}, "run_times": {"this_property": ["Our DFT code, r²SCAN single point with density of states, 2 runs (10 atoms, 5×5×5 k-mesh, 1,200-point k-mesh for the density of states): 13 to 16 s each on 16 vCPUs (AMD EPYC).", "Of these, the runs added for the analysis of the shells (methods run: r²SCAN) used 4.3 vCPU-minutes.", "Of these, the runs added for the analysis of the band edges (methods run: r²SCAN) used 3.5 vCPU-minutes.", "A calculation may also rest on runs that weren't added for it."]}}